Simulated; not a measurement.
{"fragment": "CH2N", "formula": "CH2N", "face": "Rh(111)", "about": "Part of a network of reactions for the thermal atomic layer deposition of Rh on itself. The slab was cut from the crystal at rev-vdW-DF2's lattice (a = 3.811 Å), and is 6.6 Å thick, with its lowest 50% of atoms held. In rev-vdW-DF2's tests of this slab with Cl, CO and an adatom, a finer k-mesh than the energies' moved an energy of adsorption by up to 0.01 eV (0.6%), a wider cell (where the site was the same) by 0.04 eV (2.1%), and more held layers by 0.06 eV (3.0%), where the percentages are of those energies' mean size. The clean slab has no moment in rev-vdW-DF2, but r²SCAN+rVV10 has a magnetic state that is 3 meV an atom lower, which isn't used.", "method": "Plane-wave PAW DFT. rev-vdW-DF2 made the structures and vibrations, from starts that learned potentials proposed, and r²SCAN+rVV10, optB88-vdW and RPBE are single points on those structures. optB88-vdW is close kin to rev-vdW-DF2, so their agreement shows little, and RPBE has no dispersion, so it binds large fragments too weakly. A star marks what is adsorbed. Each fragment is alone in its cell on a clean face, where a film that grows is crowded and rough. Energies are electronic, with no zero-point energy unless they say so. The slab is Rh64, with its lowest 32 atoms held, in a cell of 1.01 nm² by 22.5 Å, with a dipole correction. Its k-mesh is 2×2 shifted for structures and 3×3 shifted for energies, which are extrapolated from a Gaussian smearing of 0.2 eV. Each energy had a search for lower electronic states. rev-vdW-DF2's also tested for a magnet, and the other methods have spin only where it found one. Free molecules and solids were relaxed in rev-vdW-DF2 too, in cells and meshes of their own, and each method has one cutoff for them and the slab. Atoms count as bonded within 1.22 times the sum of their covalent radii plus 0.1 Å, and hollows of different stacking aren't told apart. Wavenumbers are with the slab held still, so by the reduced mass the stretch of a bond to one of its atoms is too low, by up to about half where that atom is much the lighter.", "search": "The learned potential PET-MAD relaxed 40 starts, which were made by docking it at random sites. It then tried 16 changes to the lowest. Another learned potential relaxed 96 more starts. DFT relaxed 3 of the proposed structures.", "known_errors": ["Against 9 binding energies of H, O and small molecules on Ru, Rh and Ir, derived from measurements, the mean absolute error was 0.33 eV (29% of the mean size) in rev-vdW-DF2, 0.49 (43%) in r²SCAN+rVV10, 0.33 (29%) in optB88-vdW and 0.29 (25%) in RPBE. In rev-vdW-DF2, all of them were too strong. RPBE's error is mostly that of NH₃ and two alkanes, which it binds too weakly or not at all. In rev-vdW-DF2, 7 differences between them of over 0.2 eV (0.61 on average) were 25% off, and 100% had the right sign. So rev-vdW-DF2 missed our pass mark (0.2 eV and 25%, with differences under 50% off and 85% right in sign). Trends between faces are barely tested. No measured case had a halogen, a precursor or a large ligand, or was on Mo or a compound.", "A random 75 early fragments were searched again, about three times as hard and from another seed. In rev-vdW-DF2 that found a state over 0.1 eV lower (3% of a mean formation energy) in 6 of them, by at most 0.8 eV. The larger ones among them had had about 50 to 65 starts on PET-MAD, where later ones have 112."], "formation_energy_eV": {"reaction": "CH4(g) + NH3(g) → CH2N* + 2.5 H2(g)", "rev-vdW-DF2": 1.02, "r²SCAN+rVV10": 1.09, "optB88-vdW": 1.02, "RPBE": 1.88, "range": "0.86 eV, 69% of their mean size (0.07 eV without RPBE)", "signs": "agree"}, "in_rev-vdW-DF2": {"bonded": "C to 1 Rh; N to 3 Rh", "bonds_to_the_slab_Å": {"C1–Rh(s)": [2.19], "N4–Rh(s)": [1.99, 1.99, 2.06]}, "own_bonds_Å": {"C1–H2": 1.09, "C1–H3": 1.09, "C1–N4": 1.36}, "bader_charge_e": -0.44, "bader_charges_e": {"C1": 0.39, "H2": 0.07, "H3": 0.07, "N4": -0.97}, "work_function_eV": {"clean": 5.43, "with_it": 5.01}, "d_band_centre_of_the_bonded_atoms_when_clean_eV": -1.77, "largest_move_of_a_slab_atom_Å": 0.15, "wavenumbers_cm-1": "171 241 372 410 437 633 892 1075 1245 1424 2981 3079", "poses_and_their_eV_above_it_on_the_structures_mesh": [["C to 1 Rh; N to 3 Rh", 0.0], ["C to 1 Rh; N to 3 Rh", 0.08]], "structure_Å": "C1 0.00 0.00 2.19; H2 0.26 0.93 2.71; H3 -0.67 -0.70 2.71; N4 0.88 -0.50 1.30; Rh(s) -0.59 0.34 0.12; Rh(s) 0.86 -2.08 0.09; Rh(s) 2.24 0.31 0.09"}, "run_times": ["a search for a fragment's poses with the learned potential PET-MAD (68 atoms): 142 s on 16 vCPUs (AMD EPYC).", "relaxations with a learned potential, and not DFT (68 atoms): 10 s on one shared H100.", "rev-vdW-DF2 relaxation of a slab, 4 runs (64 to 68 atoms): 27 to 135 s each on 16 vCPUs (AMD EPYC).", "rev-vdW-DF2 single point on a slab, with a search for lower electronic states, 3 runs (64 to 68 atoms): 21 to 340 s each on 16 vCPUs (AMD EPYC).", "r²SCAN+rVV10 single point on a slab, with a search for lower electronic states, 2 runs (64 to 68 atoms): 103 to 192 s each on 16 vCPUs (AMD EPYC).", "optB88-vdW single point on a slab, with a search for lower electronic states, 2 runs (64 to 68 atoms): 43 to 65 s each on 16 vCPUs (AMD EPYC).", "RPBE single point on a slab, with a search for lower electronic states, 2 runs (64 to 68 atoms): 26 to 35 s each on 16 vCPUs (AMD EPYC).", "rev-vdW-DF2 force constants of an adsorbate by finite differences in the DFT code (68 atoms): 455 s on 16 vCPUs (AMD EPYC)."]}